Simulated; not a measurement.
{"formula": "AgInTeS", "space_group": "Cc", "property": "point defect", "of": {"defect": "Sn on In's site"}, "method": {"name": "HSE06 supercell at one k-point, with the atoms held where r²SCAN+rVV10 left them after a search in PBEsol, and corrected for its size", "program": "VASP 6.6.1, with our DFT code for the band gap and the permittivities, and pydefect 0.10.1 for the correction"}, "notes": ["Charges from +1 to −1 were calculated, in a supercell of 48 atoms whose images lie 11.4 Å apart. There, at one mean-value k-point, away from Γ, VASP relaxed eleven defect structures with PBEsol, and then, with r²SCAN+rVV10, the best at each charge that the defect held. A relaxation stops, often at its first step in the second functional, once it is predicted to gain under 4 meV more in the first or 8 meV in the second, and that gain is counted. One that runs out of steps may have up to 50 meV left. The size correction (after Kumagai and Oba) uses a static permittivity of 10.8 to 12.1 by axis.", "Only the nearest neighbours are listed, so longer bonds may be left out.", "The remaining notes are on the crystal's structure and ground state.", "r²SCAN+rVV10 puts Cu's and Ag's filled d levels too high, so such a compound's gap is typically 0.6 to 1.1 eV too narrow, and can close."], "values": {"host_band_gap_eV": 1.15, "stable_charges": [1, 0], "transition_levels": [{"charges": "+1/0", "above_valence_band_eV": 1.13, "below_conduction_band_eV": 0.02}]}, "structure": {"cell": {"a": 8.691, "b": 8.729, "c": 7.32, "beta": 124.99}, "sites": [["Ag", "4a", 0, 0.1568, 0], ["In", "4a", 0.0345, 0.3861, 0.5001], ["Te", "4a", 0.1433, 0.1172, 0.7469], ["S", "4a", 0.1464, 0.3856, 0.2531]], "relaxed_in": "r²SCAN+rVV10", "starting_structure": "a calculated one from the Open Quantum Materials Database"}, "ground_state": {"method": "r²SCAN+rVV10", "program": "our DFT code", "energy_above_hull_meV_per_atom": 34, "magnetic_order": "none"}, "repeats": [{"of": "the study of a defect in HSE06", "report": ["Our DFT code repeated one HSE06 run for each charge that counts, on the structure that was picked from VASP's runs, with its own PAW files. Counting from the valence-band top, it has (+1/0) at 1.13 eV (1.13 eV). VASP's values are in brackets. The gap, the step from the supercell's k-point to the true valence-band top and the permittivity weren't repeated. Our DFT code's orbitals weren't examined, so VASP's runs decide which states count.", "VASP finds no acceptor level, and the states that our DFT code repeated give none."], "run_times": {"this_calculation": ["Our DFT code, HSE06 single point, 4 runs (48 atoms, 1 k-point): from 72 s (charged cell) to 7.6 min (spin-polarised) on 16 vCPUs (Intel Xeon), summing to 13 min.", "pydefect, finite-size charge corrections, 2 runs: 2 s each on 4 vCPUs (AMD EPYC).", "Our DFT code, r²SCAN+rVV10 single point with band energies (8 atoms, 80 k-points, bands at 26 k-points): 20 s on 4 vCPUs (Intel Xeon).", "Together these used 3.5 vCPU-hours."]}}], "notes_on_the_results": {"notes": ["VASP then ran HSE06 on three of the defect's structures and on the perfect cell, with the atoms held. Those are the states that were stable in r²SCAN or might become so, and the hybrid hasn't tested any other charge. The valence-band top is the perfect cell's highest level, moved by r²SCAN's step from its k-point to the true top, and the gap of 1.2 eV is HSE06's by our DFT code. These values leave out spin–orbit coupling, which narrows the ground state's gap by 0.05 eV.", "As the Fermi level rises through the gap, the defect's charge goes from +1 to 0. (+1/0) lies 1.13 eV above the valence-band top and 0.02 eV below the conduction-band bottom. No negative state was found to be stable in the gap (though the crossing (0/−1) lies only 0.03 eV inside the conduction band).", "Counting from the valence-band top, the study from r²SCAN+rVV10's energies, in the same gap, has (+1/0) at 1.02 eV; (0/−1) at 1.10 eV.", "At a charge of +1, it has 2 S at 2.47 Å and 2 Te at 2.78 Å, where In had 2 S at 2.50 Å and 2 Te at 2.78 Å. At a charge of 0, with one unpaired electron and 83% of the atoms' spin on one Sn, two Te and two S, it has 2 S at 2.61 Å and 2 Te at 2.90 Å, where In had 2 S at 2.50 Å and 2 Te at 2.78 Å."], "on_the_method": {"known_error": "Twenty donors' levels were 0.13 eV from measured ones on average, but the eight deeper than 0.1 eV were 0.3 off and the worst 1.2."}}, "run_times": {"this_property": ["Our DFT code, r²SCAN single point, 2 runs (8 atoms): 7 s (45 k-points) and 15 s (180 k-points) on 4 vCPUs (AMD EPYC).", "Our DFT code, r²SCAN single point with band energies (8 atoms, 5×5×5 k-mesh, bands at 171 k-points): 21 s on 16 vCPUs (AMD EPYC).", "Our DFT code, r²SCAN single point with band energies (8 atoms, 5×5×5 k-mesh, bands at 5 k-points): 23 s on 4 vCPUs (AMD EPYC).", "Our DFT code, HSE06 single point with band energies (8 atoms, 75 k-points, bands at 1 k-point): 2.2 min on 16 vCPUs (AMD EPYC).", "Our DFT code, HSE06 single point (8 atoms, 75 k-points): 1.8 min on 16 vCPUs (AMD EPYC).", "Our DFT code, r²SCAN single point with band energies (8 atoms, 80 k-points, bands at 4 k-points): 12 s on 4 vCPUs (AMD EPYC).", "Our DFT code, r²SCAN DFPT Γ-point phonons, permittivity and Born charges with their ground state (8 atoms, 180 k-points, further k-points of its own for the field's response): 2.6 min on 16 vCPUs (AMD EPYC).", "pydefect, finite-size charge corrections, 17 runs: 2 to 3 s each on 4 vCPUs, summing to 37 s.", "Its runs, timed or not, include those on the perfect crystal, and the semilocal search for the defect's structures."]}}